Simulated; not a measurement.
{"formula": "BaPb5Te6", "space_group": "C2/m", "property": "orbital make-up of the electronic states", "method": {"name": "r²SCAN+rVV10, with Löwdin's projections of the states", "program": "our DFT code", "known_error": "In our tests on 61 crystals, our DFT code and VASP agreed within 0.05 eV on a centre and 1 point on a share nine times in ten, but another choice of orbitals often changes a share by 10 to 60% of itself, and typically moves a centre by 0.1 eV, or by 0.3 for an early metal's d and 0.7 for a metal's p."}, "notes": ["Our DFT code projects the states on free atoms' orbitals, made orthogonal by Löwdin's method, and our own script averages over energy, so counts and shares are approximate.", "A shell's centre is the mean energy of the middle 80% of its filled states, over all its element's atoms, and its marks are the means around their 10% and 90% points. Its count includes its share of the bonds, so a formally empty shell has one too.", "Energies are from the valence-band top, and states are counted down to −17 eV. A shell may have gaps between its marks, so its centre is a mean and needn't be a level. Weight in a distant band can pull a mark far out, and the centre too.", "The shares of the highest filled and the lowest empty state are means over any states that are degenerate with them. Those within 0.3 eV can differ, since a flatter band nearby can outweigh that state.", "The rest of the states lies in shells that aren't named, such as most elements' outer s, or in no orbital, as between the atoms. Most metals' empty p shells aren't projected on, so their neighbours' counts and shares take in part of that weight.", "The empty d shell of Ba is projected on for the shares, and not for the counts.", "The d shell of Ba is wide enough to take in part of the neighbours' states, so its weight in the filled states can be too high.", "These states are calculated without spin–orbit coupling, which would split Ba 5p, Pb 6p and Te 5p, and could mix or swap the make-up of the band edges.", "The remaining notes are on the crystal's structure and ground state.", "Without spin–orbit coupling, the gap in r²SCAN+rVV10 of a compound of Pb, Bi or Po can be far wider than the real one, as it is in PbTe and Bi₂Te₃.", "With spin–orbit coupling a gap in r²SCAN+rVV10 is usually too narrow, so it needn't be nearer the real one than the gap without."], "structure": {"cell": {"a": 8.082, "b": 13.959, "c": 8.054, "beta": 109.48}, "sites": [["Ba", "2a", 0, 0, 0], ["Pb", "2d", 0, 0.5, 0.5], ["Pb", "4g", 0, 0.334, 0], ["Pb", "4h", 0, 0.165, 0.5], ["Te", "4i", 0.262, 0, 0.7469], ["Te", "8j", 0.241, 0.3272, 0.7423]], "relaxed_in": "r²SCAN+rVV10", "starting_structure": "a calculated one from the Alexandria database"}, "values": {"filled_shells": {"Ba 5p": {"electrons_per_atom": 6.0, "centre_eV": -12.95, "lower_mark_eV": -13.0, "upper_mark_eV": -12.1}, "Pb 6s": {"electrons_per_atom": 2.0, "centre_eV": -7.3, "lower_mark_eV": -9.6, "upper_mark_eV": -2.1}, "Pb 6p": {"electrons_per_atom": 1.8, "centre_eV": null, "lower_mark_eV": null, "upper_mark_eV": -1.1}, "Te 5s": {"electrons_per_atom": 1.8, "centre_eV": -10.26, "lower_mark_eV": -11.2, "upper_mark_eV": -7.7}, "Te 5p": {"electrons_per_atom": 4.6, "centre_eV": -1.6, "lower_mark_eV": -4.2, "upper_mark_eV": -0.4}}, "shares_within_0.3_eV_of_the_valence_band_top_percent": {"Te 5p": 76, "Pb 6s": 15, "Ba 5d": 4, "Pb 6p": 3, "the rest": 2}, "shares_within_0.3_eV_of_the_conduction_band_bottom_percent": {"Pb 6p": 76, "Te 5s": 13, "Te 5p": 5, "Ba 5d": 1, "the rest": 5}, "shares_of_the_highest_filled_state_percent": {"Te 5p": 67, "Pb 6s": 23, "Ba 5d": 8, "the rest": 1}, "shares_of_the_lowest_empty_state_percent": {"Pb 6p": 78, "Te 5s": 17, "the rest": 5}}, "ground_state": {"method": "r²SCAN+rVV10", "program": "our DFT code", "energy_above_hull_meV_per_atom": 18, "magnetic_order": "none"}, "notes_on_the_results": {"notes": ["Part of Pb 6p lies far down, among the s bands, which pull its lower mark down to −9.6 eV, and can pull its centre too, which comes out at −2.93 eV, so neither is given as a value.", "The highest energy at which Ba 5p holds most of the states is −12.88 eV, and the next band begins 1.10 eV above that."]}, "run_times": {"this_property": ["Our DFT code, r²SCAN+rVV10 single point with density of states, 2 runs (12 atoms, 4×4×4 k-mesh, 648-point k-mesh for the density of states): 50 to 65 s each on 16 vCPUs.", "Of these, the runs added for the analysis of the shells (methods run: r²SCAN+rVV10) used 13 vCPU-minutes.", "Of these, the runs added for the analysis of the band edges (methods run: r²SCAN+rVV10) used 17 vCPU-minutes.", "A calculation may also rest on runs that weren't added for it."]}}